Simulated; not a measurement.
{"series": "Substitutes for P, and its vacancy, at the 90° Shockley partial (P core; double period) in GaP", "what_changes": "the defect", "about": "These values are gathered from the members' own records, and the series may have further members that aren't given here. A pair of members is compared in the methods that have both. The methods disagree on it if two put it in opposite orders, each by more than any stated margin, and it's otherwise too close to tell if one is within that margin. Signs are counted likewise. A percentage is null where the mean size is within the margin. Agreement between methods doesn't show that they're right.", "quantities": [{"quantity": "the binding energy at the best place found, with the Fermi level at mid-gap unless a note says otherwise, in eV (positive for attraction)", "methods_and_checks": ["Plane-wave PAW DFT, on periodic arrays of dislocations 1 to 4 nm apart. r²SCAN relaxed the structures, and the other methods are single points. This kind of calculation missed its small check against measurements. In Si, r²SCAN binds neutral O 44% and neutral B 90% more strongly than measured, and neutral Au 53% more weakly, though measurements average over sites. A weaker check of sites, mostly against images of nitride alloys, passed with 9 of 10: in eight cases in GaN, AlN and diamond (four from one experiment) r²SCAN puts the solute on the observed side of the core, as its size alone would, and in GaN it picks the dislocation that gathers more Al, but not the one that gathers more Mg. Binding energies in other hosts, and the charge levels, are unchecked."], "members": [{"member": "vacancy", "note": "Its charge is −1 at the core and +1 in the perfect crystal. In r²SCAN the clean cell would itself take up charge at that Fermi level, so the neutral line isn't the true reference there. Its record lists other doubts.", "r²SCAN": 2.78, "HSE06": 2.6, "dielectric-dependent r²SCAN hybrid": 2.79}, {"member": "C", "note": "Its charge is −1 at the core and −1 in the perfect crystal. In r²SCAN the clean cell would itself take up charge at that Fermi level, so the neutral line isn't the true reference there. Its record lists other doubts.", "r²SCAN": 0.8}, {"member": "N", "note": "In r²SCAN the clean cell would itself take up charge at that Fermi level, so the neutral line isn't the true reference there.", "r²SCAN": 0.84, "HSE06": 0.86, "dielectric-dependent r²SCAN hybrid": 0.88}, {"member": "O", "note": "Its charge is −1 at the core and +1 in the perfect crystal. In r²SCAN the clean cell would itself take up charge at that Fermi level, so the neutral line isn't the true reference there. Its record lists other doubts.", "r²SCAN": 2.44, "HSE06": 2.24, "dielectric-dependent r²SCAN hybrid": 2.43}, {"member": "Si", "note": "Its charge is −1 at the core and −1 in the perfect crystal. In r²SCAN the clean cell would itself take up charge at that Fermi level, so the neutral line isn't the true reference there. Its record lists other doubts.", "r²SCAN": 1.22, "HSE06": 1.26, "dielectric-dependent r²SCAN hybrid": 1.26}, {"member": "S", "note": "Its charge is −1 at the core and +1 in the perfect crystal. In r²SCAN the clean cell would itself take up charge at that Fermi level, so the neutral line isn't the true reference there. Its record lists other doubts.", "r²SCAN": 1.14, "HSE06": 0.91, "dielectric-dependent r²SCAN hybrid": 1.1}, {"member": "Ga", "note": "Its charge is −2 at the core and −1 in the perfect crystal. In r²SCAN the clean cell would itself take up charge at that Fermi level, so the neutral line isn't the true reference there. Its record lists other doubts.", "r²SCAN": 2.28, "HSE06": 2.29, "dielectric-dependent r²SCAN hybrid": 2.32}, {"member": "Ge", "note": "Its charge is −1 at the core and −1 in the perfect crystal. In r²SCAN the clean cell would itself take up charge at that Fermi level, so the neutral line isn't the true reference there. Its record lists other doubts.", "r²SCAN": 1.18, "HSE06": 1.23, "dielectric-dependent r²SCAN hybrid": 1.22}, {"member": "As", "note": "In r²SCAN the clean cell would itself take up charge at that Fermi level, so the neutral line isn't the true reference there.", "r²SCAN": 0.14, "HSE06": 0.14, "dielectric-dependent r²SCAN hybrid": 0.14}, {"member": "Se", "note": "Its charge is −1 at the core and +1 in the perfect crystal. In r²SCAN the clean cell would itself take up charge at that Fermi level, so the neutral line isn't the true reference there. Its record lists other doubts.", "dielectric-dependent r²SCAN hybrid": 1.0}, {"member": "In", "note": "Its charge is −2 at the core and −1 in the perfect crystal. The guest has left its site and is bonded to P, as when it changes places with a neighbour, both at the core and in the perfect crystal. In r²SCAN the clean cell would itself take up charge at that Fermi level, so the neutral line isn't the true reference there. Its record lists other doubts.", "r²SCAN": 2.25, "HSE06": 2.25, "dielectric-dependent r²SCAN hybrid": 2.29}, {"member": "Sb", "note": "In r²SCAN the clean cell would itself take up charge at that Fermi level, so the neutral line isn't the true reference there.", "r²SCAN": 0.49, "HSE06": 0.49, "dielectric-dependent r²SCAN hybrid": 0.49}, {"member": "Te", "note": "Its charge is −1 at the core and +1 in the perfect crystal. In r²SCAN the clean cell would itself take up charge at that Fermi level, so the neutral line isn't the true reference there. Its record lists other doubts.", "r²SCAN": 1.0}, {"member": "Bi", "note": "In r²SCAN the clean cell would itself take up charge at that Fermi level, so the neutral line isn't the true reference there.", "r²SCAN": 0.68, "HSE06": 0.65, "dielectric-dependent r²SCAN hybrid": 0.66}]}]}